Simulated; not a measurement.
{"material": "amorphous Mo₅₇W₄₃", "nominal_atomic_percent": {"Mo": 57.0, "W": 43.0}, "how_its_cells_were_made": "The learned potential PET-MAD-S 1.6 cooled 6 melts of about 100 atoms (starting temperature 2600 to 2900 K) at 21 to 190 K/ps, with its pressure corrected to DFT's, to 45% of their starting temperature, and then to 300 K in a few ps. VASP, in r²SCAN at one k-point, without spin, then relaxed each glass's atoms and volume at 0 K. So fast a quench leaves more disorder than a real glass has, and the composition may really crystallise or unmix.", "cell": "Number 2 of 6. One cell's values scatter about the glass's.", "atoms_in_the_cell": {"Mo": 57, "W": 43}, "structure": {"method": "A learned potential's quench, relaxed in r²SCAN by VASP.", "cubic_cell_side_angstrom": 11.761, "positions_angstrom": {"Mo": [[8.91, 10.43, 4.98], [11.07, 4.12, 3.26], [5.65, 4.57, 8.92], [6.78, 11.28, 6.38], [11.37, 11.3, 4.44], [3.19, 3.33, 1.7], [1.74, 4.92, 2.95], [8.8, 7.67, 0.98], [1.44, 7.68, 7.23], [3.19, 5.95, 8.09], [7.92, 5.16, 10.5], [3.9, 8.56, 7.17], [1.59, 1.77, 6.99], [9.69, 5.06, 0.82], [11.21, 2.33, 5.28], [6.17, 1.56, 7.82], [10.45, 7.08, 10.69], [8.56, 9.76, 10.27], [2.54, 0.32, 1.47], [0.07, 6.46, 4.86], [9.7, 2.72, 10.47], [3.61, 10.05, 3.01], [8.24, 3.27, 8.22], [10.72, 6.92, 7.6], [9.11, 9.8, 7.53], [0.81, 10.02, 2.27], [6.73, 7.33, 10.96], [1.87, 3.24, 4.91], [5.33, 4.9, 0.16], [3.79, 1.89, 9.23], [6.75, 8.39, 6.1], [11.28, 0.23, 1.2], [11.51, 9.27, 9.07], [9.14, 7.51, 5.65], [5.07, 5.94, 6.2], [1.09, 7.91, 11.59], [11.62, 6.7, 1.76], [4.7, 8.02, 4.38], [4.16, 11.2, 8.21], [6.37, 10.41, 3.51], [2.38, 9.19, 9.42], [3.73, 3.62, 7.28], [10.82, 2.4, 7.98], [5.17, 9.42, 10.47], [7.29, 9.8, 0.76], [7.8, 3.07, 0.8], [6.69, 2.62, 10.33], [4.73, 2.04, 0.31], [8.78, 0.42, 0.03], [6.58, 9.99, 8.46], [3.28, 4.19, 10.58], [8.89, 1.4, 5.97], [4.35, 3.72, 4.56], [1.21, 3.4, 9.23], [7.09, 0.79, 1.92], [6.59, 1.31, 4.59], [1.06, 10.7, 11.25]], "W": [[2.63, 6.15, 5.31], [7.76, 5.72, 7.3], [4.13, 1.36, 6.09], [9.45, 1.21, 3.12], [11.26, 9.17, 6.15], [10.93, 11.72, 7.18], [4.41, 1.04, 3.21], [5.81, 7.24, 8.43], [3.99, 6.99, 10.47], [1.77, 10.61, 6.91], [1.07, 6.28, 9.54], [10.54, 9.48, 0.19], [1.88, 9.09, 4.84], [9.75, 4.48, 6.03], [6.27, 0.09, 10.51], [1.35, 0.37, 9.04], [9.26, 10.43, 2.42], [0.52, 4.68, 11.66], [10.7, 2.7, 1.05], [8.56, 7.53, 8.92], [10.64, 0.01, 9.97], [10.36, 4.86, 9.11], [7.17, 5.69, 1.74], [6.67, 3.54, 5.98], [2.07, 0.3, 4.48], [4.39, 10.57, 5.44], [7.02, 5.76, 4.55], [3.14, 9.21, 0.53], [1.51, 1.92, 11.4], [9.44, 6.11, 3.39], [10.76, 8.53, 3.46], [5.41, 7.95, 1.56], [0.68, 4.72, 6.92], [0.87, 1.85, 2.78], [5.93, 3.37, 2.62], [3.48, 11.56, 10.73], [4.56, 5.82, 2.94], [8.47, 3.51, 3.57], [7.71, 8.19, 3.39], [8.42, 0.6, 8.79], [5.05, 11.02, 1.11], [2.8, 6.02, 0.76], [2.31, 7.66, 2.76]]}}, "density": {"method": "The volume that VASP's r²SCAN gave after the learned potential's quench.", "known_error": "Against 31 measured amorphous metals it was 3% high on average, and its root-mean-square error in a change was 9%.", "g_per_cm3": 13.7}, "resistivity": {"method": "Calculated by the Kubo–Greenwood formula, in r²SCAN without spin, by our plane-wave PAW DFT code, at 500 eV on a shifted 3×3×3 mesh. The formula's delta function is broadened to a half-width of 0.1 eV at 1/e of its height. The conductivity is averaged over the axes. The structure is VASP's relaxed one, with no thermal motion, so the temperature enters only by the Fermi function. Spin–orbit coupling, localisation beyond the cell, and a real sample's impurities, voids and surfaces are left out.", "known_error": "It narrowly missed our bar on 93 measured amorphous metals with under 40% of Mn, Fe and Co. It was about 10% low on average, and the root-mean-square error of the logarithm was 26% (32% among films), against 53% for one constant. By a split made afterwards, the 71 that are based on transition metals give 21% against 28%, with 83% of clearly different pairs in the right order, where our bar is 85%. All ten that measure over 300 µΩ cm came out at 0.4 to 0.7 of that. Only one of the 93 held nitrogen, and none was a boride or phosphide of an early transition metal.", "at_300_k_microohm_cm": 113.0, "at_other_broadenings_microohm_cm": {"0.05 eV": 111.0, "0.2 eV": 115.0, "0.4 eV": 112.0}, "notes_on_the_results": {"cautions": ["Among the checked alloys that were calculated at 100 to 200 µΩ cm, one constant did as well as this method (22%), so a small difference from another such alloy may not be real."]}}, "density_of_states": {"method": "Our sums over the same levels, in r²SCAN without spin, by our plane-wave PAW DFT code, each broadened by exp(−x²/s²) with s = 0.15 eV, and counting both spins.", "known_error": "It wasn't checked against measurements. A measured Sommerfeld coefficient is larger than the bare one, by the electrons' coupling to vibrations and spins.", "at_the_fermi_level_per_ev_and_atom": 0.78}, "run_times": ["r²SCAN ground state and Kubo–Greenwood sums in our DFT code (100 atoms): 337 s on 16 vCPUs (AMD EPYC)."]}